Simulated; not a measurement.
{"formula": "Mg3VO4", "space_group": "Pm-3m", "property": "magnetocrystalline anisotropy and orbital moments", "method": {"name": "r²SCAN with spin–orbit coupling, by second variation with a local stand-in for r²SCAN's exchange–correlation kernel in the spins' response", "program": "dft", "known_error": "We haven't tested its orbital moments against measurements."}, "notes": ["In the calculated order, spins are opposed in all of the V–V pairs at 4.24 Å and in none at 6.00 Å. The real crystal's pattern can be another.", "Spin–orbit coupling is added to the collinear state by second variation. In r²SCAN the spin moments within atomic spheres are V ±2.16 μB. This calculation leaves out the U, so its moments and gap differ from the ground state's. Without spin–orbit coupling, and on a rough k-mesh, the gap is about 1.7 eV.", "The crystal and its order are cubic, so to second order in the coupling no direction is favoured. The fourth-order constant that is left isn't calculated.", "Orbital moments are means over a site's atoms, within atomic spheres, in second variation, and positive where parallel to the atom's spin.", "The finest k-mesh has 64 points, with 92 empty bands and a smearing of 0.05 eV.", "The remaining notes are on the crystal's structure and ground state.", "In our tests on oxides, the gap in r²SCAN with a U missed measured ones by 0.5 eV on average, and was about as often too wide as too narrow.", "r²SCAN+U can choose the wrong magnetic order, or give one to a crystal that really has none."], "caution": "The crystal's structure or ground state is in some doubt; see the notes after the results.", "structure": {"cell": {"a": 4.243}, "sites": [["Mg", "3c", 0, 0.5, 0.5], ["V", "1a", 0, 0, 0], ["O", "1b", 0.5, 0.5, 0.5], ["O", "3d", 0.5, 0, 0]], "relaxed_in": "r²SCAN+U (U = 1 eV on V)", "starting_structure": "a calculated one from the Alexandria database"}, "values": {"anisotropy_constant_MJ_per_m3": null, "orbital_moments_μB": {"spins along a": {"V": -0.022}}}, "ground_state": {"method": "r²SCAN+U", "program": "dft", "energy_above_hull_meV_per_atom": 18, "magnetic_order": "antiferromagnetic"}, "notes_on_the_results": {"notes": ["The remaining notes are on the crystal's structure and ground state.", "Another structure of this formula, one from OQMD in space group P2/c, lies 14 meV per atom below the crystal.", "The lowest calculated mixture of competing phases rests on the fitted energy of V, with which that metal's compounds are usually off by 0.1 eV for each of its atoms, and seldom by over 0.3. Alloys and other metal-rich compounds of V are left out in r²SCAN+U, and one of them might lower the mixture."]}, "run_times": {"this_property": ["r²SCAN single point with force-theorem magnetic anisotropy (16 atoms, 4×4×4 k-mesh, spin-polarised): 20 s on 4 vCPUs (AMD EPYC)."]}}